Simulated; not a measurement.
{"formula": "Sc3Pt", "space_group": "Pnma", "property": "relaxed structure and formation energy", "method": {"name": "r²SCAN", "program": "dft", "known_error": "On alloys and other crystals with few anions or none in our tests, it missed measured formation enthalpies by 0.05 eV per atom and volumes by 1.5% on average. Its competing phases and elements may have used any of our builds. Put on one zero, their energies agreed within 0.13 meV per atom in nine of ten, but about one magnetic run in fifty ended in another state."}, "notes": ["A learned potential took the relaxation's first steps, and DFT finished it. No distortion of lower symmetry was looked for, except any that an order of spins or orbitals brings, so the crystal may be unstable against one.", "The values with spin–orbit coupling rest on a further run, with no atom moved. All the others leave it out.", "The hull is built from a list of measured and predicted phases of these elements, in the same method. Most of those were relaxed by a learned potential and then loosely by DFT, which in a few left the potential's cell as it was.", "In our tests the cohesive energies of 22 transition metals missed by 0.4 eV per atom on average, and a compound carries its elements' errors in proportion.", "The states at the Fermi level are averaged over about 0.1 eV.", "A label such as Sc1 counts that element's sites, in the structure's order.", "The formation energy is relative to hcp Sc (ferromagnetic in r²SCAN, unlike the real metal; the moments lower that metal by about 40 meV per Sc atom) and fcc Pt.", "Our list of phases has no other structure of this formula, so none was compared."], "structure": {"cell": {"a": 6.515, "b": 8.765, "c": 6.102}, "sites": [["Sc", "4c", 0.024, 0.25, 0.1034], ["Sc", "8d", 0.1875, 0.0537, 0.6924], ["Pt", "4c", 0.4103, 0.25, 0.9724]], "relaxed_in": "r²SCAN", "before_relaxation": {"source": "a calculated one from the Alexandria database", "space_group": "Pnma", "cell": {"a": 6.501, "b": 8.692, "c": 6.153}, "sites": [["Sc", "4c", 0.0195, 0.25, 0.0991], ["Sc", "8d", 0.1911, 0.0516, 0.6935], ["Pt", "4c", 0.414, 0.25, 0.9752]]}}, "values": {"formation_energy_eV_per_atom": -0.763, "energy_above_hull_meV_per_atom": 22, "cohesive_energy_eV_per_atom": 5.2, "band_gap_eV": 0.0, "states_at_fermi_level_per_eV_per_atom": 1.11, "unenhanced_sommerfeld_coefficient_mJ_per_K2_per_mol_of_atoms": 2.62, "density_g_per_cm3": 6.29, "volume_Å3_per_atom": 21.78, "magnetic_order": "none", "formation_energy_with_spin_orbit_eV_per_atom": -0.765, "band_gap_with_spin_orbit_eV": 0.0, "states_at_fermi_level_with_spin_orbit_per_eV_per_atom": 1.12, "dimensions_of_bonding": 3, "is_polar": false, "nearest_neighbours_Å": {"Sc–Pt": 2.64}, "neighbours": {"Sc1": "2 Pt at 2.64 and 2.69 Å (124° apart) and 8 Sc at 3.22 to 3.32 Å", "Sc2": "3 Pt (1 at 2.69, 1 at 2.83 and 1 at 3.05 Å) and 10 Sc at 3.22 to 3.52 Å", "Pt": "8 Sc at 2.64 to 3.05 Å"}, "lowest_mixture_of_other_formulas": [{"formula": "Sc2Pt", "space_group": "Pnma", "share_of_atoms": 0.75, "formation_energy_eV_per_atom": -1.047, "structure_is_from": "the Materials Project"}, {"formula": "Sc", "share_of_atoms": 0.25}], "energy_above_that_mixture_meV_per_atom": 22}, "notes_on_the_results": {"notes": ["No lower state came from starting with parallel or opposed spins."]}, "run_times": {"relaxation_and_ground_state": ["The learned potential PET-MAD, first guess at the structure, which DFT may not use (16 atoms): 24 s on 4 vCPUs (AMD EPYC).", "r²SCAN single point, 2 runs (16 atoms): 29 s (144 k-points, light settings) and 43 s (36 k-points, spin-polarised) on 4 vCPUs (Intel Xeon).", "r²SCAN single point, 18 runs (16 atoms): from 13 s to 50 s (both of those: 144 k-points, spin-polarised, light settings) on 16 vCPUs, summing to 8.5 min.", "r²SCAN relaxation (16 atoms, 120 k-points, 8 steps): 23 s on 16 vCPUs (AMD EPYC).", "r²SCAN single point with band energies (16 atoms, 144 k-points, bands at 140 k-points): 17 s on 16 vCPUs (Intel Xeon).", "r²SCAN single point with density of states (16 atoms, 64 k-points, 512-point k-mesh for the density of states): 17 s on 16 vCPUs (Intel Xeon).", "r²SCAN+SOC single point with density of states (16 atoms, 64 k-points, 512-point k-mesh for the density of states): 91 s on 16 vCPUs (Intel Xeon).", "Together these used 3.0 vCPU-hours."]}}